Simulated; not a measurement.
{"material": "amorphous Al₀.₇Ge₀.₃O₁.₆₅ on Ge", "family": "amorphous insulators on silicon, germanium and other cubic channels", "design": {"channel": "Ge", "host": "Al", "guest": "Ge", "share": 0.3, "nitrogen": 0}, "what": "one periodic stack of amorphous Al₀.₇Ge₀.₃O₁.₆₅ and Ge(001), with two interfaces", "formula": "Al40Ge105O110", "method": "A stack is periodic, with two abrupt interfaces on Ge(001), and has no native oxide, interlayer, hydrogen or fixed charge. The insulator has just enough extra anions to take the electrons of the faces' cut bonds. The insulator was melted and quenched between the faces by the learned potential PET-MAD, with every mass set to 25 u, under restraints that keep the channel whole, its back bonds free of anions, the anions apart and the film unpolarised. Then r²SCAN relaxed it for up to about eight steps at one k-point, with the channel's inner planes held, and lined up the two sides by the potentials at their atoms. The insulator's edges are medians over 5 cells of the glass alone, which PET-MAD quenched and r²SCAN relaxed. They are from PBE0 with 1/ε∞ of exact exchange, in one snapshot of PET-MAD's zero-point and 300 K vibrations. The channel's edges are HSE06's at r²SCAN's lattice, with the valence edge raised as spin–orbit coupling raises r²SCAN's. The code is our DFT code, but for the channel's lattice and spin–orbit shift and the glass's ε∞, which are VASP's.", "check_against_measurements": {"summary": "This method failed its check, against internal photoemission from one group on 12 channels and photoemission from seven groups on silicon. Between channels, a change in the insulator's conduction edge over the channel's valence edge was 0.68 eV off (root mean square), where 0.5 was allowed and predicting no change gives 0.70. A change of insulator was 0.69 eV off for electrons, against 0.64, and 0.87 for holes, against 0.92. Without silica, both were about twice as far off as predicting no change. Against internal photoemission, the conduction edges of insulators other than silica lay 0.5 eV too low on silicon, on average, and 0.5 eV too high on germanium. Barriers for holes were 0.7 eV too high on average, and Al₂O₃'s and HfO₂'s on silicon 0.9 to 2.3 eV too high. Nine of the alloy channels weren't compared, SiGe among them. The channel's gap, which the barrier for electrons subtracts, is unchecked, as are the density, the permittivity and the bonds.", "properties": {}}, "caveats": ["The potential feels no long-range field, and it sets where the ions near the interface end up, and so the interface's dipole. Melting eight pairs again in r²SCAN moved their mean barriers by up to 0.7 eV, and the standard errors leave that out.", "A stack has a gap if r²SCAN gives it over 0.3 eV at its one k-point. The others are averaged in, and the mean is unsound if they are the majority.", "By our own rule, a cell is partly crystallised if its cations' strongest Bragg peak is over half a perfect crystal's. Glassy ones have 0.15 to 0.4 of it, and some lie between.", "The hybrid's gaps of these glasses can miss those of real films by about 2 eV either way. Silica's is 9.9 eV against a measured 8.9 (Afanas'ev and Stesmans, 2000)."], "against_photoemission": "This very pair wasn't compared. In the check's Al₂O₃ on Ge, the insulator's conduction edge over the channel's valence edge is 0.58 eV above one group's measured value, and the barrier for holes is 0.48 eV above what follows from that group's gap of the insulator. This design may miss by another amount.", "this_stack": {"electron_barrier_ev": 3.226, "hole_barrier_ev": 2.811, "r2scan_gap_at_one_k_point_ev": 0.302}, "mean_of_all_stacks": {"electron_barrier_ev": 2.532, "hole_barrier_ev": 3.505, "percent_with_a_gap": 80.0}, "partly_crystallised": false, "strongest_bragg_peak_of_the_cations": 0.175, "mean_atom_of_the_channel_faces": {"bonds_to_insulator_anions": 2.0, "bonds_to_insulator_cations": 0.0, "bonds_along_the_face": 0.0, "share_with_under_four_bonds": 0.0}, "largest_force_left_ev_angstrom": 0.117, "quench_ps": 14.4, "structure_from_learned_potential": {"lattice_angstrom": [[11.361, 0.0, 0.0], [0.0, 11.361, 0.0], [0.0, 0.0, 32.589]], "sites_fractional": [["Ge", 0.966, 0.9784, 0.4362], ["Ge", 0.2773, 0.27, 0.4288], ["Ge", 0.0051, 0.4856, 0.4345], ["Ge", 0.2876, 0.8007, 0.4394], ["Ge", 0.5097, 0.9856, 0.428], ["Ge", 0.7801, 0.2889, 0.4399], ["Ge", 0.4869, 0.4914, 0.4375], ["Ge", 0.7706, 0.7633, 0.4243], ["Ge", 0.1288, 0.3719, 0.3886], ["Ge", 0.3897, 0.1277, 0.3899], ["Ge", 0.1295, 0.8877, 0.3953], ["Ge", 0.3759, 0.636, 0.3964], ["Ge", 0.6342, 0.3874, 0.3944], ["Ge", 0.8689, 0.1315, 0.3944], ["Ge", 0.632, 0.872, 0.3832], ["Ge", 0.8943, 0.6233, 0.39], ["Ge", 0.9993, 0.247, 0.349], ["Ge", 0.2539, 0.0066, 0.3493], ["Ge", 0.0125, 0.7561, 0.3493], ["Ge", 0.2523, 0.5071, 0.35], ["Ge", 0.5115, 0.2577, 0.3492], ["Ge", 0.7537, 0.0084, 0.3471], ["Ge", 0.4979, 0.7464, 0.3475], ["Ge", 0.7566, 0.5066, 0.3489], ["Ge", 0.125, 0.125, 0.305], ["Ge", 0.375, 0.375, 0.305], ["Ge", 0.125, 0.625, 0.305], ["Ge", 0.375, 0.875, 0.305], ["Ge", 0.625, 0.125, 0.305], ["Ge", 0.875, 0.375, 0.305], ["Ge", 0.625, 0.625, 0.305], ["Ge", 0.875, 0.875, 0.305], ["Ge", 0.0, 0.0, 0.2615], ["Ge", 0.25, 0.25, 0.2615], ["Ge", 0.0, 0.5, 0.2615], ["Ge", 0.25, 0.75, 0.2615], ["Ge", 0.5, 0.0, 0.2615], ["Ge", 0.75, 0.25, 0.2615], ["Ge", 0.5, 0.5, 0.2615], ["Ge", 0.75, 0.75, 0.2615], ["Ge", 0.125, 0.375, 0.2179], ["Ge", 0.375, 0.125, 0.2179], ["Ge", 0.125, 0.875, 0.2179], ["Ge", 0.375, 0.625, 0.2179], ["Ge", 0.625, 0.375, 0.2179], ["Ge", 0.875, 0.125, 0.2179], ["Ge", 0.625, 0.875, 0.2179], ["Ge", 0.875, 0.625, 0.2179], ["Ge", 0.0, 0.25, 0.1743], ["Ge", 0.25, 0.0, 0.1743], ["Ge", 0.0, 0.75, 0.1743], ["Ge", 0.25, 0.5, 0.1743], ["Ge", 0.5, 0.25, 0.1743], ["Ge", 0.75, 0.0, 0.1743], ["Ge", 0.5, 0.75, 0.1743], ["Ge", 0.75, 0.5, 0.1743], ["Ge", 0.125, 0.125, 0.1307], ["Ge", 0.375, 0.375, 0.1307], ["Ge", 0.125, 0.625, 0.1307], ["Ge", 0.375, 0.875, 0.1307], ["Ge", 0.625, 0.125, 0.1307], ["Ge", 0.875, 0.375, 0.1307], ["Ge", 0.625, 0.625, 0.1307], ["Ge", 0.875, 0.875, 0.1307], ["Ge", 0.0042, 0.9981, 0.0847], ["Ge", 0.2511, 0.2453, 0.0873], ["Ge", 0.0011, 0.5028, 0.0859], ["Ge", 0.248, 0.7469, 0.0858], ["Ge", 0.5011, 0.0009, 0.0853], ["Ge", 0.7545, 0.2448, 0.0874], ["Ge", 0.4995, 0.5063, 0.0875], ["Ge", 0.7497, 0.7479, 0.0856], ["Ge", 0.13, 0.374, 0.0456], ["Ge", 0.3749, 0.1254, 0.0419], ["Ge", 0.1262, 0.8676, 0.0398], ["Ge", 0.3725, 0.624, 0.0415], ["Ge", 0.6277, 0.376, 0.0495], ["Ge", 0.8892, 0.1347, 0.0411], ["Ge", 0.6251, 0.8726, 0.0412], ["Ge", 0.8708, 0.6214, 0.0411], ["Ge", 0.9944, 0.2843, 0.996], ["Ge", 0.2686, 0.9806, 0.9991], ["Ge", 0.9755, 0.7608, 0.9956], ["Ge", 0.2752, 0.4683, 0.0009], ["Ge", 0.493, 0.2747, 0.0049], ["Ge", 0.7746, 0.9883, 0.0026], ["Ge", 0.4741, 0.7692, 0.9971], ["Ge", 0.7604, 0.4708, 0.0011], ["Al", 0.2569, 0.2821, 0.5213], ["Al", 0.9442, 0.8372, 0.8493], ["Ge", 0.9883, 0.2733, 0.8013], ["O", 0.1374, 0.5792, 0.878], ["O", 0.7263, 0.8754, 0.683], ["O", 0.7458, 0.726, 0.9275], ["Al", 0.1749, 0.047, 0.5708], ["O", 0.8938, 0.6873, 0.6642], ["O", 0.0204, 0.0126, 0.5646], ["O", 0.9647, 0.1261, 0.8163], ["O", 0.4989, 0.7117, 0.9456], ["O", 0.0725, 0.2259, 0.6863], ["O", 0.6473, 0.093, 0.6365], ["Al", 0.4498, 0.0692, 0.5725], ["Al", 0.3931, 0.8161, 0.615], ["O", 0.9111, 0.8508, 0.9012], ["Al", 0.116, 0.3697, 0.6607], ["Al", 0.6528, 0.2364, 0.6603], ["Ge", 0.4754, 0.2748, 0.7361], ["Al", 0.6508, 0.6237, 0.5008], ["Al", 0.8715, 0.9539, 0.7628], ["O", 0.7432, 0.4857, 0.6681], ["O", 0.5603, 0.0946, 0.5388], ["Ge", 0.4644, 0.0978, 0.7998], ["O", 0.0771, 0.9049, 0.839], ["O", 0.8996, 0.3816, 0.4535], ["Al", 0.0184, 0.9592, 0.6254], ["O", 0.3201, 0.0248, 0.5414], ["O", 0.37, 0.5959, 0.7309], ["O", 0.8895, 0.5114, 0.8981], ["Ge", 0.235, 0.6147, 0.8337], ["O", 0.2615, 0.6944, 0.6096], ["O", 0.8101, 0.2569, 0.6711], ["Ge", 0.8629, 0.5602, 0.6905], ["Al", 0.5172, 0.6666, 0.8391], ["O", 0.3776, 0.1425, 0.8417], ["O", 0.3713, 0.6731, 0.8618], ["O", 0.5258, 0.5259, 0.4886], ["O", 0.4757, 0.3564, 0.8741], ["Ge", 0.938, 0.0849, 0.5272], ["O", 0.4882, 0.8092, 0.7354], ["O", 0.4029, 0.3241, 0.5284], ["O", 0.4575, 0.5814, 0.6547], ["O", 0.5445, 0.412, 0.7255], ["Ge", 0.1004, 0.065, 0.8355], ["Ge", 0.8234, 0.3743, 0.8801], ["Al", 0.6254, 0.6277, 0.929], ["O", 0.4306, 0.8983, 0.8915], ["O", 0.3195, 0.0575, 0.6816], ["Al", 0.1527, 0.6281, 0.9304], ["O", 0.6041, 0.2254, 0.9727], ["O", 0.5578, 0.361, 0.6431], ["O", 0.0643, 0.5529, 0.8061], ["O", 0.3597, 0.4435, 0.5954], ["O", 0.7511, 0.8564, 0.6031], ["Al", 0.3798, 0.9322, 0.7175], ["O", 0.7892, 0.253, 0.9097], ["Al", 0.5093, 0.5439, 0.7531], ["Al", 0.2302, 0.5644, 0.7125], ["Al", 0.573, 0.4481, 0.8504], ["O", 0.9681, 0.45, 0.6723], ["Al", 0.1777, 0.1574, 0.9288], ["O", 0.6869, 0.9228, 0.8792], ["O", 0.5409, 0.2235, 0.781], ["O", 0.0859, 0.6295, 0.5516], ["Ge", 0.1018, 0.8268, 0.7148], ["O", 0.6257, 0.0384, 0.458], ["O", 0.2354, 0.8734, 0.7372], ["O", 0.4443, 0.963, 0.612], ["O", 0.8946, 0.0668, 0.7287], ["Al", 0.3229, 0.5598, 0.6286], ["O", 0.2602, 0.2878, 0.65], ["Al", 0.0597, 0.2978, 0.5634], ["O", 0.9478, 0.3728, 0.8441], ["Al", 0.0354, 0.5635, 0.7552], ["O", 0.7112, 0.9271, 0.7618], ["Al", 0.5452, 0.9824, 0.8774], ["Ge", 0.3115, 0.8675, 0.5303], ["O", 0.2326, 0.7978, 0.4906], ["O", 0.5654, 0.513, 0.5664], ["O", 0.0047, 0.6799, 0.9475], ["O", 0.5296, 0.5375, 0.8061], ["O", 0.1466, 0.0566, 0.6241], ["O", 0.2121, 0.5082, 0.6622], ["Al", 0.676, 0.1682, 0.9307], ["O", 0.139, 0.2864, 0.8032], ["O", 0.7343, 0.0244, 0.9497], ["O", 0.1916, 0.8736, 0.5677], ["O", 0.7112, 0.2475, 0.4863], ["O", 0.6387, 0.7451, 0.5325], ["Al", 0.7751, 0.8868, 0.9208], ["O", 0.6739, 0.5142, 0.9599], ["O", 0.7601, 0.525, 0.5176], ["O", 0.7944, 0.0334, 0.5224], ["Al", 0.1661, 0.5417, 0.5174], ["O", 0.5243, 0.1986, 0.692], ["O", 0.147, 0.4587, 0.7389], ["O", 0.4058, 0.8976, 0.4562], ["O", 0.8679, 0.8628, 0.4504], ["O", 0.7896, 0.3831, 0.5931], ["Ge", 0.4236, 0.2197, 0.8856], ["Al", 0.4039, 0.3197, 0.6263], ["Al", 0.995, 0.5362, 0.8529], ["O", 0.9253, 0.3034, 0.7541], ["O", 0.8763, 0.38, 0.9817], ["O", 0.7131, 0.3965, 0.8452], ["O", 0.8869, 0.0273, 0.6364], ["O", 0.3213, 0.214, 0.9238], ["O", 0.0251, 0.3384, 0.6135], ["O", 0.4049, 0.0304, 0.7592], ["Al", 0.231, 0.3822, 0.7782], ["O", 0.4139, 0.7954, 0.5587], ["Al", 0.8754, 0.3669, 0.6375], ["O", 0.5908, 0.6166, 0.7133], ["Al", 0.4582, 0.6975, 0.6983], ["Al", 0.3747, 0.7687, 0.908], ["O", 0.6026, 0.7726, 0.8203], ["O", 0.9298, 0.6818, 0.8549], ["Ge", 0.67, 0.1065, 0.5042], ["O", 0.0141, 0.8661, 0.7579], ["Al", 0.4644, 0.0702, 0.6563], ["O", 0.2481, 0.7417, 0.934], ["Al", 0.8533, 0.7396, 0.617], ["O", 0.3185, 0.5632, 0.5234], ["O", 0.1837, 0.1981, 0.5593], ["O", 0.1457, 0.3935, 0.5315], ["Al", 0.8871, 0.6822, 0.908], ["Al", 0.5849, 0.4933, 0.6759], ["O", 0.3718, 0.3881, 0.4428], ["O", 0.8891, 0.575, 0.7419], ["O", 0.3972, 0.383, 0.9833], ["O", 0.5532, 0.1283, 0.8992], ["O", 0.6746, 0.6736, 0.4511], ["O", 0.0702, 0.2468, 0.9528], ["O", 0.5204, 0.9751, 0.6922], ["O", 0.0992, 0.5554, 0.4685], ["Al", 0.2017, 0.1451, 0.6654], ["O", 0.1209, 0.1279, 0.8815], ["O", 0.3753, 0.7979, 0.668], ["Ge", 0.4311, 0.4709, 0.5412], ["O", 0.7557, 0.6345, 0.5947], ["O", 0.3912, 0.8939, 0.9823], ["O", 0.1904, 0.5078, 0.9596], ["O", 0.433, 0.176, 0.6111], ["O", 0.5722, 0.0127, 0.8245], ["O", 0.2929, 0.4907, 0.8103], ["O", 0.0157, 0.0426, 0.4817], ["O", 0.3316, 0.3134, 0.7447], ["O", 0.8657, 0.8709, 0.9804], ["O", 0.584, 0.5823, 0.8801], ["Al", 0.1683, 0.8812, 0.7911], ["Al", 0.6171, 0.892, 0.7214], ["Ge", 0.747, 0.9721, 0.6431], ["O", 0.9462, 0.2338, 0.5357], ["Ge", 0.7247, 0.4983, 0.5681], ["Ge", 0.1274, 0.7374, 0.5844], ["O", 0.8463, 0.9035, 0.8156], ["O", 0.1882, 0.0301, 0.9586], ["O", 0.1136, 0.669, 0.7205], ["O", 0.2141, 0.7391, 0.8046], ["Al", 0.9262, 0.2048, 0.7111], ["O", 0.9935, 0.8018, 0.6011], ["Al", 0.686, 0.8978, 0.8169], ["O", 0.198, 0.0333, 0.7967], ["O", 0.0757, 0.8804, 0.6679], ["O", 0.2306, 0.2127, 0.4746], ["Ge", 0.6186, 0.7502, 0.5857]]}, "structure_after_r2scan": {"lattice_angstrom": [[11.361, 0.0, 0.0], [0.0, 11.361, 0.0], [0.0, 0.0, 32.589]], "sites_fractional": [["Ge", 0.9612, 0.9743, 0.4392], ["Ge", 0.2715, 0.267, 0.4302], ["Ge", 0.9955, 0.4796, 0.4352], ["Ge", 0.2854, 0.7963, 0.4411], ["Ge", 0.5032, 0.9843, 0.4272], ["Ge", 0.7717, 0.2846, 0.442], ["Ge", 0.4791, 0.4875, 0.4396], ["Ge", 0.765, 0.7602, 0.4271], ["Ge", 0.1245, 0.3703, 0.3887], ["Ge", 0.3834, 0.1271, 0.3893], ["Ge", 0.1257, 0.8839, 0.3972], ["Ge", 0.3732, 0.6326, 0.3969], ["Ge", 0.629, 0.3854, 0.3958], ["Ge", 0.8665, 0.1284, 0.3963], ["Ge", 0.6298, 0.8698, 0.3837], ["Ge", 0.8882, 0.6216, 0.3904], ["Ge", 0.996, 0.2441, 0.3494], ["Ge", 0.2493, 0.0026, 0.3498], ["Ge", 0.0095, 0.7535, 0.3501], ["Ge", 0.2504, 0.5052, 0.3504], ["Ge", 0.5093, 0.2567, 0.3497], ["Ge", 0.7526, 0.0066, 0.3479], ["Ge", 0.4956, 0.744, 0.348], ["Ge", 0.7526, 0.5031, 0.3496], ["Ge", 0.125, 0.125, 0.305], ["Ge", 0.375, 0.375, 0.305], ["Ge", 0.125, 0.625, 0.305], ["Ge", 0.375, 0.875, 0.305], ["Ge", 0.625, 0.125, 0.305], ["Ge", 0.875, 0.375, 0.305], ["Ge", 0.625, 0.625, 0.305], ["Ge", 0.875, 0.875, 0.305], ["Ge", 0.0, 0.0, 0.2615], ["Ge", 0.25, 0.25, 0.2615], ["Ge", 0.0, 0.5, 0.2615], ["Ge", 0.25, 0.75, 0.2615], ["Ge", 0.5, 0.0, 0.2615], ["Ge", 0.75, 0.25, 0.2615], ["Ge", 0.5, 0.5, 0.2615], ["Ge", 0.75, 0.75, 0.2615], ["Ge", 0.125, 0.375, 0.2179], ["Ge", 0.375, 0.125, 0.2179], ["Ge", 0.125, 0.875, 0.2179], ["Ge", 0.375, 0.625, 0.2179], ["Ge", 0.625, 0.375, 0.2179], ["Ge", 0.875, 0.125, 0.2179], ["Ge", 0.625, 0.875, 0.2179], ["Ge", 0.875, 0.625, 0.2179], ["Ge", 0.0, 0.25, 0.1743], ["Ge", 0.25, 0.0, 0.1743], ["Ge", 0.0, 0.75, 0.1743], ["Ge", 0.25, 0.5, 0.1743], ["Ge", 0.5, 0.25, 0.1743], ["Ge", 0.75, 0.0, 0.1743], ["Ge", 0.5, 0.75, 0.1743], ["Ge", 0.75, 0.5, 0.1743], ["Ge", 0.125, 0.125, 0.1307], ["Ge", 0.375, 0.375, 0.1307], ["Ge", 0.125, 0.625, 0.1307], ["Ge", 0.375, 0.875, 0.1307], ["Ge", 0.625, 0.125, 0.1307], ["Ge", 0.875, 0.375, 0.1307], ["Ge", 0.625, 0.625, 0.1307], ["Ge", 0.875, 0.875, 0.1307], ["Ge", 0.0014, 0.9989, 0.0855], ["Ge", 0.2492, 0.2465, 0.0884], ["Ge", 0.9996, 0.5027, 0.0872], ["Ge", 0.247, 0.7469, 0.0873], ["Ge", 0.4989, 0.0012, 0.0861], ["Ge", 0.7531, 0.2452, 0.0881], ["Ge", 0.4985, 0.5062, 0.0885], ["Ge", 0.7472, 0.7495, 0.0866], ["Ge", 0.1249, 0.3722, 0.0468], ["Ge", 0.3697, 0.1245, 0.0432], ["Ge", 0.1218, 0.8648, 0.0421], ["Ge", 0.3685, 0.622, 0.0431], ["Ge", 0.6224, 0.3731, 0.0504], ["Ge", 0.8839, 0.1331, 0.041], ["Ge", 0.6194, 0.8708, 0.0418], ["Ge", 0.866, 0.6188, 0.0432], ["Ge", 0.9879, 0.2837, 0.9978], ["Ge", 0.2599, 0.9796, 0.0027], ["Ge", 0.9698, 0.7586, 0.9994], ["Ge", 0.2686, 0.468, 0.003], ["Ge", 0.4854, 0.2729, 0.0064], ["Ge", 0.7687, 0.9844, 0.0046], ["Ge", 0.4653, 0.7689, 0.9994], ["Ge", 0.7542, 0.471, 0.0035], ["Al", 0.2352, 0.2705, 0.5228], ["Al", 0.9249, 0.8352, 0.8523], ["Ge", 0.9681, 0.267, 0.8052], ["O", 0.1183, 0.5783, 0.8815], ["O", 0.7048, 0.8644, 0.684], ["O", 0.7283, 0.7257, 0.9311], ["Al", 0.1512, 0.0301, 0.5725], ["O", 0.87, 0.6687, 0.6687], ["O", 0.9936, 0.0027, 0.5685], ["O", 0.9446, 0.1241, 0.8242], ["O", 0.4838, 0.7071, 0.9483], ["O", 0.0517, 0.2104, 0.6888], ["O", 0.627, 0.0916, 0.6405], ["Al", 0.4332, 0.0649, 0.574], ["Al", 0.4145, 0.8124, 0.62], ["O", 0.8928, 0.8509, 0.9045], ["Al", 0.0953, 0.3531, 0.6633], ["Al", 0.6326, 0.2354, 0.6645], ["Ge", 0.4505, 0.2662, 0.7396], ["Al", 0.636, 0.6193, 0.5036], ["Al", 0.8502, 0.9379, 0.7647], ["O", 0.7117, 0.4734, 0.675], ["O", 0.5363, 0.0984, 0.5379], ["Ge", 0.4422, 0.0926, 0.8021], ["O", 0.0581, 0.9008, 0.8418], ["O", 0.889, 0.38, 0.4556], ["Al", 0.9927, 0.9492, 0.6274], ["O", 0.3021, 0.0031, 0.5475], ["O", 0.3419, 0.5904, 0.7355], ["O", 0.8707, 0.5093, 0.9017], ["Ge", 0.2122, 0.6114, 0.8357], ["O", 0.2006, 0.6663, 0.617], ["O", 0.7908, 0.2455, 0.675], ["Ge", 0.838, 0.5405, 0.6945], ["Al", 0.4961, 0.658, 0.8426], ["O", 0.3609, 0.1279, 0.8467], ["O", 0.3514, 0.6667, 0.8655], ["O", 0.5122, 0.5263, 0.4899], ["O", 0.4539, 0.3505, 0.8774], ["Ge", 0.915, 0.0746, 0.5303], ["O", 0.4595, 0.806, 0.7384], ["O", 0.3794, 0.3147, 0.5322], ["O", 0.4263, 0.5723, 0.6587], ["O", 0.5152, 0.406, 0.7293], ["Ge", 0.0839, 0.0609, 0.8385], ["Ge", 0.8065, 0.3718, 0.8833], ["Al", 0.6101, 0.6235, 0.9314], ["O", 0.4148, 0.8934, 0.8955], ["O", 0.3037, 0.0478, 0.6819], ["Al", 0.1387, 0.6264, 0.9333], ["O", 0.5937, 0.2198, 0.974], ["O", 0.5299, 0.354, 0.6473], ["O", 0.0461, 0.561, 0.8102], ["O", 0.3325, 0.4347, 0.5995], ["O", 0.7298, 0.849, 0.6057], ["Al", 0.3587, 0.9314, 0.7197], ["O", 0.7784, 0.2493, 0.9134], ["Al", 0.4814, 0.5368, 0.757], ["Al", 0.2049, 0.5495, 0.7169], ["Al", 0.5528, 0.4401, 0.8533], ["O", 0.9439, 0.4334, 0.6746], ["Al", 0.1669, 0.1519, 0.9321], ["O", 0.6669, 0.9195, 0.8796], ["O", 0.5154, 0.2228, 0.786], ["O", 0.0537, 0.622, 0.5492], ["Ge", 0.0802, 0.8164, 0.717], ["O", 0.6153, 0.04, 0.4581], ["O", 0.2129, 0.8696, 0.7384], ["O", 0.4491, 0.9593, 0.613], ["O", 0.8741, 0.0553, 0.7332], ["Al", 0.29, 0.5514, 0.6328], ["O", 0.2369, 0.2718, 0.6515], ["Al", 0.039, 0.2842, 0.5648], ["O", 0.9279, 0.374, 0.8463], ["Al", 0.0123, 0.5589, 0.7594], ["O", 0.6913, 0.9075, 0.7632], ["Al", 0.5248, 0.9779, 0.878], ["Ge", 0.2881, 0.8451, 0.5381], ["O", 0.2344, 0.7855, 0.4923], ["O", 0.5404, 0.4982, 0.5706], ["O", 0.9911, 0.678, 0.9509], ["O", 0.507, 0.5294, 0.8097], ["O", 0.1265, 0.0397, 0.626], ["O", 0.1911, 0.4852, 0.6683], ["Al", 0.6642, 0.1613, 0.932], ["O", 0.119, 0.2789, 0.8088], ["O", 0.7224, 0.0171, 0.9518], ["O", 0.1548, 0.8557, 0.5667], ["O", 0.7006, 0.2455, 0.4883], ["O", 0.614, 0.7386, 0.5359], ["Al", 0.7533, 0.8841, 0.9208], ["O", 0.6628, 0.5137, 0.9634], ["O", 0.7405, 0.5201, 0.5235], ["O", 0.7707, 0.0256, 0.5247], ["Al", 0.1441, 0.531, 0.52], ["O", 0.5075, 0.1904, 0.6966], ["O", 0.1207, 0.4504, 0.7454], ["O", 0.4024, 0.8941, 0.4544], ["O", 0.8608, 0.8606, 0.4526], ["O", 0.7647, 0.3745, 0.5983], ["Ge", 0.4085, 0.2117, 0.889], ["Al", 0.3796, 0.3103, 0.6297], ["Al", 0.9752, 0.5361, 0.8565], ["O", 0.9063, 0.2909, 0.7577], ["O", 0.8712, 0.3816, 0.9848], ["O", 0.6926, 0.387, 0.8495], ["O", 0.8632, 0.022, 0.6388], ["O", 0.313, 0.2031, 0.9293], ["O", 0.0065, 0.3219, 0.6155], ["O", 0.3805, 0.0404, 0.7591], ["Al", 0.2096, 0.374, 0.7828], ["O", 0.3794, 0.7671, 0.5691], ["Al", 0.8603, 0.3461, 0.6391], ["O", 0.5608, 0.6123, 0.7174], ["Al", 0.4278, 0.6908, 0.7022], ["Al", 0.3579, 0.7633, 0.9107], ["O", 0.5838, 0.7621, 0.8242], ["O", 0.9092, 0.6807, 0.8589], ["Ge", 0.652, 0.1055, 0.5053], ["O", 0.9939, 0.8531, 0.7611], ["Al", 0.4527, 0.0654, 0.6583], ["O", 0.2338, 0.7401, 0.9388], ["Al", 0.8272, 0.7306, 0.6236], ["O", 0.2965, 0.5527, 0.5272], ["O", 0.1595, 0.1803, 0.5586], ["O", 0.1248, 0.3815, 0.5339], ["Al", 0.8713, 0.6823, 0.9121], ["Al", 0.5548, 0.487, 0.6801], ["O", 0.367, 0.3818, 0.4449], ["O", 0.8664, 0.5584, 0.7459], ["O", 0.3914, 0.3838, 0.9856], ["O", 0.5411, 0.1224, 0.9006], ["O", 0.673, 0.6712, 0.4552], ["O", 0.0631, 0.249, 0.9543], ["O", 0.5025, 0.9666, 0.6944], ["O", 0.0915, 0.5445, 0.4692], ["Al", 0.1809, 0.1297, 0.6668], ["O", 0.116, 0.1163, 0.8849], ["O", 0.3568, 0.7894, 0.6681], ["Ge", 0.4033, 0.4598, 0.5478], ["O", 0.7262, 0.6272, 0.6002], ["O", 0.3841, 0.8951, 0.9863], ["O", 0.1792, 0.5073, 0.9628], ["O", 0.4135, 0.1691, 0.6132], ["O", 0.5489, 0.0012, 0.8245], ["O", 0.2708, 0.4842, 0.8143], ["O", 0.0009, 0.0363, 0.4862], ["O", 0.3063, 0.3053, 0.7481], ["O", 0.8614, 0.867, 0.9862], ["O", 0.5651, 0.5741, 0.8835], ["Al", 0.1456, 0.8762, 0.7929], ["Al", 0.595, 0.8777, 0.7229], ["Ge", 0.7237, 0.9679, 0.6456], ["O", 0.9208, 0.2235, 0.539], ["Ge", 0.6984, 0.4888, 0.5729], ["Ge", 0.0909, 0.7207, 0.5863], ["O", 0.8256, 0.8975, 0.8182], ["O", 0.1706, 0.0295, 0.9646], ["O", 0.0916, 0.6592, 0.7234], ["O", 0.2024, 0.7395, 0.8077], ["Al", 0.9069, 0.1921, 0.7149], ["O", 0.9623, 0.7911, 0.6047], ["Al", 0.6653, 0.8874, 0.8186], ["O", 0.1757, 0.0287, 0.798], ["O", 0.0398, 0.8746, 0.6722], ["O", 0.2173, 0.2073, 0.4748], ["Ge", 0.6048, 0.7445, 0.5892]]}, "definitions": "The barrier for holes is the channel's valence edge less the insulator's, and that for electrons is the insulator's conduction edge less the channel's. By our own rule, the glass's valence edge passes over one filled level for every 20 anions, which in oxides usually puts it 0.2 to 0.7 eV under the highest, and with nitrogen can put it further. Its conduction edge passes over up to as many empty levels that are spread over fewer than ten atoms.", "run_times": ["r²SCAN and HSE06 on the channel's crystal in our DFT code (8 atoms): 44 s on 16 vCPUs (Intel Xeon).", "melt, quench and vibrations of the glass with PET-MAD, 6 runs (122 atoms): 4,022 to 5,899 s each on 4 vCPUs (AMD EPYC).", "r²SCAN relaxation of the glass in our DFT code, 5 runs (122 atoms): 102 to 635 s each on 16 vCPUs (AMD EPYC, Intel Xeon).", "levels of the glass in our DFT code, once with HSE06 and twice with dielectric-dependent PBE0, 5 runs (122 atoms): 272 to 422 s each on 16 vCPUs (AMD EPYC).", "r²SCAN relaxation of the glass in our DFT code, with no result: 557 s on 16 vCPUs (Intel Xeon).", "melt and quench of the insulator on the channel with PET-MAD, 10 runs (255 atoms): 673 to 1,696 s each on 16 vCPUs (AMD EPYC, Intel Xeon).", "r²SCAN relaxation of the stack in our DFT code, 10 runs (255 atoms): 208 to 568 s each on 16 vCPUs (AMD EPYC, Intel Xeon)."]}